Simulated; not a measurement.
{"formula": "Co4Ni8Rh", "space_group": "C2/m", "property": "electric field gradients and quadrupole couplings", "method": {"name": "r²SCAN", "program": "our DFT code", "known_error": "In our tests on 74 crystals, none a known magnet or with a U, 83 quadrupole couplings lay typically 10% from the measured ones, but small ones can be far off, and in four salts with nearly degenerate d orbitals Fe's Mössbauer splittings were mostly 1.6 to 3 times too large."}, "notes": ["The gradients are for atoms at rest. Vzz is the tensor's principal value of largest size. A coupling is the size of eQVzz/h, for the isotope's tabulated quadrupole moment Q (Stone, IAEA, INDC(NDS)-0833, 2021). A site's number counts its element's sites in the structure's order.", "The gradient at Ni1, Ni2, Ni3 and Ni4 is less sure than the known error says. In our repeats of gradients over 0.3 × 10²¹ V/m² that passed our other checks, our DFT code's and VASP's sizes differed by over a quarter at 17 of 48 sites of Ni and 12 of 44 of Ir, against 4% of all others.", "The gradients are those of the magnetic state, whose order, uneven filling of the orbitals or slight distortion can give a site a gradient or an asymmetry that the structure's symmetry forbids. Where it makes a site's atoms differ, the largest is given. An NQR line leaves out the hyperfine field of that order, which would split it.", "The remaining notes are on the crystal's structure and ground state.", "r²SCAN puts the magnetic metals Cr, Fe and Co too low in energy beside many of their compounds, so one that has been made can seem unstable, most of all where that element is among its competing phases.", "r²SCAN can give a metal moments that are too large, or that the real one lacks, and can choose the wrong order."], "caution": "Some of these results are doubtful; see the notes after them.", "structure": {"cell": {"a": 7.916, "b": 3.471, "c": 10.355, "beta": 94.21}, "sites": [["Co", "4i", 0.1565, 0, 0.5368], ["Co", "4i", 0.3845, 0, 0.8399], ["Ni", "4i", 0.0806, 0, 0.7649], ["Ni", "4i", 0.2294, 0, 0.3115], ["Ni", "4i", 0.3047, 0, 0.0817], ["Ni", "4i", 0.4624, 0, 0.6139], ["Rh", "2a", 0, 0, 0]], "relaxed_in": "r²SCAN", "starting_structure": "a calculated one from the Alexandria database"}, "values": {"sites": {"Co1": {"Vzz_1e21_V_per_m2": 2.12, "asymmetry": 0.24, "Vzz_axis": "at 43° to its shortest bond (to Ni)", "isotope": "59Co", "quadrupole_coupling_size_MHz": 21.6, "highest_NQR_line_MHz": 4.59}, "Co2": {"Vzz_1e21_V_per_m2": 3.56, "asymmetry": 0.39, "Vzz_axis": "along b", "isotope": "59Co", "quadrupole_coupling_size_MHz": 36.2, "highest_NQR_line_MHz": 7.63}, "Ni1": {"Vzz_1e21_V_per_m2": -1.45, "asymmetry": 0.17, "isotope": "61Ni", "quadrupole_coupling_size_MHz": 5.68, "highest_NQR_line_MHz": 2.85}, "Ni2": {"Vzz_1e21_V_per_m2": 0.92, "asymmetry": 0.71, "isotope": "61Ni", "quadrupole_coupling_size_MHz": 3.61, "highest_NQR_line_MHz": 1.95}, "Ni3": {"Vzz_1e21_V_per_m2": -2.16, "asymmetry": 0.06, "isotope": "61Ni", "quadrupole_coupling_size_MHz": 8.46, "highest_NQR_line_MHz": 4.23}, "Ni4": {"Vzz_1e21_V_per_m2": -0.79, "asymmetry": 0.68, "isotope": "61Ni", "quadrupole_coupling_size_MHz": 3.1, "highest_NQR_line_MHz": 1.66}, "Rh": {"Vzz_1e21_V_per_m2": -1.5, "asymmetry": 0.44}}}, "ground_state": {"method": "r²SCAN", "program": "our DFT code", "energy_above_hull_meV_per_atom": 24, "magnetic_order": "ferromagnetic"}, "notes_on_the_results": {"notes": ["By Löwdin's projections, Co1's d orbitals hold 7.72 electrons, and dxy + dx²−y² − (dxz + dyz)/2 − dz² is +0.08, with z along the axis of Vzz; Co2's d orbitals hold 7.69 electrons, and dxy + dx²−y² − (dxz + dyz)/2 − dz² is +0.15, with z along the axis of Vzz. These counts move charge from anions to cations, so they compare only between sites with like neighbours, and to about 0.03 electron. A positive imbalance makes Vzz more positive, but uneven p orbitals, which aren't counted, often outweigh it.", "At Ni1, Ni2, Ni3, Ni4 and Rh, a coarser mesh of k-points may change the gradient by up to a quarter, or by 0.04 × 10²¹ V/m² where it is small.", "The remaining notes are on the crystal's structure and ground state.", "The ground state leaves out spin–orbit coupling, which is strong on Rh, and can change or remove the moments, and with them the order and any gap."]}, "run_times": {"this_property": ["Our DFT code, r²SCAN single point with electric field gradients, 2 runs (13 atoms, spin-polarised): 2.5 min (1,296 k-points) and 3.0 min (768 k-points) on 16 vCPUs.", "Our DFT code, r²SCAN single point (13 atoms, 768 k-points, spin-polarised): 1.8 min on 16 vCPUs (AMD EPYC).", "Together these used 2.0 vCPU-hours."]}}